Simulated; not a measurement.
{"defect": "interstitial O", "place": "1.0 Å into the amorphous SiO₂ from interface 1, the Si face, (0001), of 4H-SiC under SiO₂", "stack": "SiO₂ on the polar faces of 4H-SiC (model 3)", "series": ["interstitial O in a stack of SiO₂ on the polar faces of 4H-SiC (model 3), by its depth at interface 1, the Si face, (0001), of 4H-SiC under SiO₂"], "model": "The clean cell has 280 atoms and is 11.1 × 11.1 Å in the plane. It repeats 15 Å of 4H-SiC and 12 Å of amorphous SiO₂, with no vacuum. In the plane the 4H-SiC has r²SCAN's lattice constant (a = 3.078 Å). The film is one small, fully bonded network of about 2.2 g/cm³, which stands in for the glass. Interface 1 has 11 Si–O bonds to the film, with one C adatom on a hollow between three Si (the H3 site). Interface 2 has six C–Si and three C–O bonds to the film. The cell is one of 48 networks that were annealed by switching bonds under a model of springs, with eight H atoms on chosen sorts of site. The learned potential PET-MAD relaxed the lowest, and r²SCAN chose among eight for a low energy, a clean gap, a small field in the channel and a usual density. The cell was aged until 47 anneals and pushes with PET-MAD proposed nothing that r²SCAN put 0.01 eV lower. r²SCAN then relaxed its atoms and its period. A real interface has many local structures, and this is only one.", "method": "Plane-wave PAW DFT in our DFT code, with waves that fade out about a cutoff of 510 eV and end at 561, the one k-point (¼, ¼, ¼) and 0.01 eV of Gaussian smearing. The meta-GGA r²SCAN and the screened hybrid HSE06 each relaxed all the atoms, at a fixed lattice. The learned potential PET-MAD, which knows no charge, relaxed 122 starts near this site and proposed 19 forms. Rough neutral single points, and then the relaxed states' orbitals, suggested which charges could be stable with the Fermi level between about -1.6 and 4.7 eV on HSE06's scale below. No charge past ±4 was tried, nor past ±2 in a cell that differs from the clean one only by an O atom or an added H. r²SCAN relaxed the likeliest forms, and some that were built by rule, with the charge +1, 0, −1 or −2. In each charge that it held, it also relaxed any new form among the lowest two that another learned potential found from those forms and 32 or more distortions. That search had two rounds, whose starts and forms are counted together, repeats included. The second had more and other distortions, and handed up to twice as many forms to r²SCAN. HSE06 relaxed the lowest of them and further starts, with the charge +1, 0, −1 or −2. Each charge's lowest state was then solved again, in every functional, with a free spin and a search for lower electronic states. A charge counts only if it stays at the defect. Its periodic images are removed by this study's own solution of Komsa and Pasquarello's model, with a Gaussian charge and a fitted dipole between layers of calculated permittivity, lined up at the far atoms. As a check, HSE06 relaxed each state again in a cell of twice the area, without that search. A layer's band edges are calculated apart, in the same functional on a k-mesh, and lined up by the potential at its inner atoms. They are the bulk material's, and lack a thin layer's confinement, though a monolayer's are those of the lone sheet. A crystal's have r²SCAN's shift from spin–orbit coupling, which nothing else has, and a glass's lie in the tails of its bands. No energy has vibrations or temperature.", "known_errors": "Against 10 measured levels of dangling bonds at Si and SiC under SiO₂, HSE06 was 0.58 eV off on average (28% of the gap). That failed our check, as it did no better between like cases than predicting no change. On Si its +1/0 levels were on average 0.31 eV too low (28%), and its 0/−1 levels 0.13 eV too high (12%). On SiC those of a C adatom over a second-layer C, which may not be the measured centre, were 2.01 eV too high (62%). On the hollow site, which was tried afterwards, its +1/0 level was 0.43 eV too low (13%), and its 0/−1 level 0.92 eV too high (28%). Against 46 measured levels of main-group defects in bulk crystals, placed in the middle of such stacks' channels, HSE06 gave a value for 43, and was 0.13 eV off on average (7% of the gap). That missed our marks, but beat predicting no change between like cases. Against 24 measured levels of transition metals placed likewise, HSE06 was 0.18 eV off on average (13% of the gap). That passed our check. Against 9 measured levels in insulators, which are less surely assigned, HSE06 gave a value for 7, and was 0.54 eV off on average (8% of the insulator's calculated gap), mostly too low. That missed our marks, but beat predicting no change between like cases. Against 36 measured valence offsets at insulators, HSE06 was 0.73 eV off on average (36% of their size), mostly too low. That missed our marks, but beat predicting no change between like cases. HSE06's isotropic hyperfine couplings were a median of 22% from 9 measured ones. That missed our marks, but beat predicting no change between like cases. This stack's HSE06 barrier for holes from 4H-SiC into amorphous SiO₂, at its (0001) face, is 0.30 eV (11%) under the median of 4 laboratories' measurements, which span 1.1 eV. A 4×4 k-mesh moved r²SCAN's formation energies of seven defects by up to 0.03 eV (about 1%) in a stack on Si that is 12 Å wide, and a Si vacancy's by 0.18 eV (about 5%) in one of 11 Å. The search for forms had one round unless the method says two, and it can miss a lower one, above all in a glass. After one round, a harder search put some charge over 0.1 eV lower in r²SCAN in 18 of 70 random defects, by 0.55 eV on average (19% of those formation energies) and up to 1.3. After two, a third round did so in 8 of 50 others, by 0.47 eV on average (23% of those formation energies) and up to 1.0. A state with fewer than two unpaired electrons had our DFT code's light search for lower electronic states, and its standard one lowered none of 180 such states. In 139 defects, VASP's r²SCAN levels on the same structures differed by 0.02 eV on average (0.8% of the first layer's HSE06 gap).", "notes": ["In HSE06's charge −1 the defect's rebonding has left C181 short of a bond, about 5 Å away and 0.6 Å into the amorphous SiO₂ from interface 1, the Si face, (0001), of 4H-SiC under SiO₂. In charge −1 an unpaired electron is centred there. A carrier on such an atom counts as staying at the defect, but the place given and the model of the images don't follow it there. ", "In HSE06's charge 0, −1 and −2 the added atom has pushed one of the stack's own over 2 Å away. The place given is the added atom's, and the trap may lie several Å from it.", "The defect may have further levels in its own layer's wider gap, since a charge whose orbital lies in the bands of 4H-SiC can't be kept on it here.", "At a level outside the gap of 4H-SiC, one of the two charges would in time give its carrier to those bands. It stays at the defect here, since this thin cell's gap is wider or its own atoms hold it."], "conventions": "Edges, levels and orbitals count from each functional's own valence edge of 4H-SiC, where that layer comes nearest to the defect. A formation energy has the Fermi level there, and exchanges atoms with O₂ molecules. Atoms keep their numbers in the clean stack. The near atoms' places count from the defect's centre, with z across the layers. Each is at its periodic image nearest that, so a bond may cross the cell's edge. An IAO charge is an atom's charge in our DFT code's intrinsic atomic orbitals. A distortion includes any shift of whole layers against each other, which so small a cell can exaggerate.", "band_edges_eV": {"HSE06": {"4H-SiC": {"valence": 0.0, "conduction": 3.13}, "amorphous SiO₂": {"valence": -2.55, "conduction": 4.92}}, "HISS": {"4H-SiC": {"valence": 0.0, "conduction": 3.67}, "amorphous SiO₂": {"valence": -2.92, "conduction": 5.62}}, "TASK": {"4H-SiC": {"valence": 0.0, "conduction": 2.96}, "amorphous SiO₂": {"valence": -2.35, "conduction": 6.15}}, "r²SCAN": {"4H-SiC": {"valence": 0.0}, "amorphous SiO₂": {"valence": -2.11, "conduction": 4.25}}, "G₀W₀ from HSE06, in the bulk crystal, on HSE06's scale, with no like correction to the defect's levels": {"known_error": "G₀W₀'s edges aren't shown to be better than the hybrids'. It has no vertex terms or vibrations, its gap of Si is 1.41 eV, or 26% over the 1.12 measured at room temperature, and a start from r²SCAN made seven crystals' gaps 6 to 15% narrower.", "4H-SiC": {"valence": -0.68, "conduction": 3.01}}}, "lowest held charges as the Fermi level rises through the gap of 4H-SiC": {"HSE06": ["0"], "HISS": ["0"], "TASK": ["0"], "r²SCAN": ["0"]}, "charge_transition_levels": [{"charges": "0/−1", "against 4H-SiC": {"over the conduction edge": ["HSE06", "HISS", "TASK", "r²SCAN"]}, "in_HSE06": {"both_charges_can_be_the_lowest": false, "mass_weighted_distortion_angstrom_root_u": 6.6, "note": "The two charges differ in their bonds, so the distortion and any relaxation energy include that rebonding, which may have a barrier.", "from the edges of 4H-SiC, eV": {"under_conduction": -1.18}, "from the edges of amorphous SiO₂, eV": {"over_valence": 6.87, "under_conduction": 0.6}, "at the fixed atoms of charge −1": {"vertical_level_eV": 0.45, "relaxation_energy_eV": 3.87}}}, {"charges": "0/−2", "eV": {"HSE06": 3.66, "HISS": 4.08, "TASK": 3.27, "r²SCAN": 3.13}, "against 4H-SiC": {"over the conduction edge": ["HSE06", "HISS", "TASK", "r²SCAN"]}, "in_HSE06": {"both_charges_can_be_the_lowest": true, "mass_weighted_distortion_angstrom_root_u": 6.7, "note": "The two charges differ in their bonds, so the distortion and any relaxation energy include that rebonding, which may have a barrier.", "from the edges of 4H-SiC, eV": {"over_valence": 3.66, "under_conduction": -0.52}, "from the edges of amorphous SiO₂, eV": {"over_valence": 6.21, "under_conduction": 1.26}, "eV in a cell of twice the area": 3.62}}, {"charges": "−1/−2", "against 4H-SiC": {"in the gap": ["HSE06", "HISS", "TASK", "r²SCAN"]}, "in_HSE06": {"both_charges_can_be_the_lowest": false, "note": "The two charges differ in their bonds, so the distortion and any relaxation energy include that rebonding, which may have a barrier.", "from the edges of 4H-SiC, eV": {"under_conduction": 0.14}, "from the edges of amorphous SiO₂, eV": {"over_valence": 5.55, "under_conduction": 1.92}, "at the fixed atoms of charge −1": {"vertical_level_eV": 3.58}, "eV in a cell of twice the area": 2.93}}], "charge_states": [{"charge": "0", "formation_energy_eV": {"HSE06": -3.58, "HISS": -3.86, "r²SCAN": -3.64}, "in_HSE06": {"net_spin_moment_mu_B": 0, "atoms": [{"atom": "O281", "bonds_angstrom": {"Si203": 1.636, "Si180": 1.661}, "bond_angles_degrees": [132.4], "iao_charge": -0.89}, {"atom": "Si169", "bonds_angstrom": {"O279": 1.629, "C157": 1.856, "C162": 1.859, "C164": 1.883}, "bond_angles_degrees": [103.9, 108.4, 108.9, 110.9, 111.8, 112.8], "iao_charge": 1.28, "iao_charge_in_the_clean_stack": 1.29}, {"atom": "O278", "bonds_angstrom": {"C181": 1.413, "Si175": 1.666}, "bond_angles_degrees": [104.6], "iao_charge": -0.6, "iao_charge_in_the_clean_stack": -0.91}, {"atom": "Si175", "bonds_angstrom": {"O278": 1.666, "C160": 1.859, "C157": 1.863, "C159": 1.865}, "bond_angles_degrees": [99.3, 101.0, 108.2, 111.4, 111.7, 124.5], "iao_charge": 1.28, "iao_charge_in_the_clean_stack": 1.03}, {"atom": "C181", "bonds_angstrom": {"H182": 1.081, "O278": 1.413, "Si176": 2.023, "Si170": 2.025}, "bond_angles_degrees": [84.1, 109.1, 110.1, 110.5, 120.2, 120.6], "iao_charge": -0.37, "iao_charge_in_the_clean_stack": -0.82}, {"atom": "Si180", "bonds_angstrom": {"O281": 1.661, "C164": 1.875, "C159": 1.889, "C165": 1.891}, "bond_angles_degrees": [102.5, 107.2, 108.9, 110.7, 112.1, 115.4], "iao_charge": 1.28, "iao_charge_in_the_clean_stack": 1.27}, {"atom": "O221", "bonds_angstrom": {"Si208": 1.617, "Si203": 1.634}, "bond_angles_degrees": [120.6], "iao_charge": -0.91, "iao_charge_in_the_clean_stack": -0.89}, {"atom": "Si203", "bonds_angstrom": {"O277": 1.594, "O279": 1.616, "O221": 1.634, "O281": 1.636}, "bond_angles_degrees": [102.2, 107.0, 108.2, 108.6, 112.0, 118.8], "iao_charge": 1.82, "iao_charge_in_the_clean_stack": 1.82}], "new_bonds_angstrom": {"Si169–O279": 1.63, "Si175–O278": 1.67, "Si180–O281": 1.66, "C181–O278": 1.41, "Si203–O281": 1.64, "Si208–O221": 1.62}, "broken_bonds_angstrom": {"Si169–O278": 3.49, "Si175–C181": 2.44, "Si180–O221": 4.17, "Si203–O278": 3.18, "Si208–O279": 3.08}, "largest_move_of_a_host_atom_angstrom": {"within 5 Å": 2.86, "beyond": 0.68}, "included_correction_for_periodic_images_eV": 0.0, "near_atoms_angstrom": {"O281": [0.0, 0.0, 0.0], "Si203": [-1.34, 0.4, 0.84], "Si180": [0.33, -0.05, -1.63], "O277": [-0.96, 1.53, 1.9], "O279": [-2.47, 0.9, -0.2], "C164": [-0.58, -2.35], "O221": [-2.13, -0.78, 1.66], "C159": [0.78, 1.65, -2.31], "C165": [1.7, -2.14], "O260": [-1.76, -2.46, -0.16], "Si169": [-2.56, 0.73, -1.82], "O261": [2.3, 2.26, -0.19], "H183": [1.23, -3.04, -0.13], "Si177": [-1.72, -2.34, -1.78], "O278": [-0.86, 3.34, -0.25], "Si175": [-0.48, 2.95, -1.82], "Si208": [-2.9, -1.96, 0.87], "C157": [-2.14, 2.42, -2.47], "C181": [-1.88, 4.31, -0.36], "C162": [-4.26, 0.2, -2.34], "H182": [-2.19, 4.61, 0.63], "C160": [-2.45], "Si170": [-3.25, 3.73, -1.73], "Si176": [-0.95, -5.4, -1.75]}}, "change of HSE06's formation energy in a cell of twice the area, eV": 0.0, "higher_forms_without_the_electronic_search": {"r²SCAN": [{"eV_higher": 2.71, "net_spin_moment_mu_B": 0, "new_bonds_angstrom": {"C165–O281": 1.47, "Si172–O281": 1.6}, "broken_bonds_angstrom": {"C165–Si172": 2.7}}, {"eV_higher": 4.03, "net_spin_moment_mu_B": 0, "new_bonds_angstrom": {"C164–C165": 1.7, "Si172–O281": 1.6, "Si180–O281": 1.64}, "broken_bonds_angstrom": {"C164–Si180": 2.58, "C165–Si172": 3.58}}, {"eV_higher": 4.95, "net_spin_moment_mu_B": 0, "new_bonds_angstrom": {"Si198–O281": 1.67, "O233–O281": 1.47}, "broken_bonds_angstrom": {"Si198–O233": 2.47}}, {"eV_higher": 5.0, "net_spin_moment_mu_B": 0, "new_bonds_angstrom": {"Si172–O281": 1.68, "O233–O281": 1.45}, "broken_bonds_angstrom": {"Si172–O233": 2.7}}, {"eV_higher": 5.18, "net_spin_moment_mu_B": 0, "new_bonds_angstrom": {"Si180–O281": 1.69, "O221–O281": 1.47}, "broken_bonds_angstrom": {"Si180–O221": 2.62}}]}}, {"charge": "−1", "in_HSE06": {"net_spin_moment_mu_B": 1, "atoms": [{"atom": "O281", "bonds_angstrom": {"Si180": 1.631, "Si203": 1.672}, "bond_angles_degrees": [123.5], "iao_charge": -0.89}, {"atom": "C181", "bonds_angstrom": {"H182": 1.078, "Si176": 1.911, "Si170": 1.916}, "bond_angles_degrees": [88.4, 135.3, 135.6], "iao_charge": -0.65, "iao_charge_in_the_clean_stack": -0.82}, {"atom": "Si169", "bonds_angstrom": {"O279": 1.607, "C157": 1.853, "C162": 1.856, "C164": 1.9}, "bond_angles_degrees": [103.5, 108.5, 108.9, 111.1, 112.1, 112.6], "iao_charge": 1.28, "iao_charge_in_the_clean_stack": 1.29}, {"atom": "O278", "bonds_angstrom": {"Si175": 1.596, "Si203": 1.843}, "bond_angles_degrees": [131.2], "iao_charge": -0.92, "iao_charge_in_the_clean_stack": -0.91}, {"atom": "Si175", "bonds_angstrom": {"O278": 1.596, "C157": 1.877, "C159": 1.883, "C160": 1.92}, "bond_angles_degrees": [104.3, 104.9, 106.2, 107.3, 109.8, 123.9], "iao_charge": 1.29, "iao_charge_in_the_clean_stack": 1.03}, {"atom": "Si180", "bonds_angstrom": {"O281": 1.631, "C159": 1.885, "C164": 1.888, "C165": 1.891}, "bond_angles_degrees": [102.7, 106.7, 108.1, 111.2, 113.6, 114.5], "iao_charge": 1.29, "iao_charge_in_the_clean_stack": 1.27}, {"atom": "O221", "bonds_angstrom": {"Si208": 1.588, "Si203": 1.807}, "bond_angles_degrees": [126.2], "iao_charge": -0.93, "iao_charge_in_the_clean_stack": -0.89}, {"atom": "Si208", "bonds_angstrom": {"O221": 1.588, "O260": 1.628, "O229": 1.644, "O276": 1.682}, "bond_angles_degrees": [103.0, 104.7, 105.2, 105.7, 115.1, 121.3], "iao_charge": 1.79, "iao_charge_in_the_clean_stack": 1.81}], "new_bonds_angstrom": {"Si169–O279": 1.61, "Si175–O278": 1.6, "Si180–O281": 1.63, "Si203–O281": 1.67, "Si208–O221": 1.59}, "broken_bonds_angstrom": {"Si169–O278": 3.08, "Si175–C181": 2.8, "Si180–O221": 3.97, "Si208–O279": 2.89}, "largest_move_of_a_host_atom_angstrom": {"within 5 Å": 2.57, "beyond": 0.64}, "hirshfeld_spins": {"C181": 0.62}, "hyperfine_couplings_MHz": [{"atom": "C181", "isotope": "C-13", "isotropic": 87.1, "principal_values": [15.1, 17.9, 228.2]}, {"atom": "H182", "isotope": "H-1", "isotropic": -46.7, "principal_values": [-80.4, -49.2, -10.5]}, {"atom": "Si170", "isotope": "Si-29", "isotropic": 39.9, "principal_values": [35.6, 39.3, 44.9]}, {"atom": "O278", "isotope": "O-17", "isotropic": -23.8, "principal_values": [-41.1, -15.4, -15.0]}], "localised_orbitals": [{"eV": 0.81, "spin": "up", "filling": 1.0, "share_on_the_near_atoms": 0.76, "largest_shares": {"C181": 0.49, "O278": 0.11}}, {"eV": 3.58, "spin": "down", "filling": 0.0, "share_on_the_near_atoms": 0.61, "largest_shares": {"C181": 0.33, "Si176": 0.08, "Si170": 0.08}}], "included_correction_for_periodic_images_eV": 0.16, "near_atoms_angstrom": {"O281": [0.06, -0.04, -0.07], "Si203": [-1.18, 0.83, 0.63], "Si180": [0.35, -0.07, -1.67], "O278": [-0.59, 2.38, -0.17], "O221": [-1.98, -0.53, 1.52], "O277": [-0.86, 1.59, 2.03], "O279": [-2.59, 0.92, -0.25], "C164": [-0.58, -2.38], "O260": [-1.71, -2.43, -0.18], "C159": [0.81, 1.61, -2.41], "C165": [1.71, -1.28, -2.18], "O261": [2.34, 2.22, -0.22], "Si169": [-2.59, 0.73, -1.85], "H183": [1.23, -3.05, -0.14], "Si175": [-0.48, 2.79, -1.71], "Si208": [-2.76, -1.74, 0.86], "Si177": [-1.71, -2.33, -1.79], "C157": [-2.15, 2.42, -2.48], "O276": [-4.16, -1.5, -0.04], "O229": [-3.13, -2.97, 1.88], "H182": [-1.99, 4.34, 0.67], "C162": [-4.28, 0.18, -2.37], "C181": [-2.19, 4.55, -0.37], "C160": [-0.03, 4.55, -2.33], "Si170": [-3.27, 3.74, -1.73], "Si176": [-1.0, -5.42, -1.72]}}, "change of HSE06's formation energy in a cell of twice the area, eV": 0.0, "higher_forms_without_the_electronic_search": {"r²SCAN": [{"eV_higher": 1.85, "net_spin_moment_mu_B": 1, "new_bonds_angstrom": {"Si172–O281": 1.62, "Si180–O281": 1.79}, "broken_bonds_angstrom": {"C165–Si172": 2.7}}, {"eV_higher": 1.89, "net_spin_moment_mu_B": 1, "new_bonds_angstrom": {"Si172–O281": 1.63, "Si179–O281": 1.81}, "broken_bonds_angstrom": {"C165–Si172": 2.64}}, {"eV_higher": 2.3, "net_spin_moment_mu_B": 1, "new_bonds_angstrom": {"Si172–O281": 1.7, "Si180–O281": 1.64}, "broken_bonds_angstrom": {"C164–Si180": 2.71}}]}}, {"charge": "−2", "formation_energy_eV": {"HSE06": 3.73, "HISS": 4.3, "r²SCAN": 2.61}, "in_HSE06": {"net_spin_moment_mu_B": 0, "atoms": [{"atom": "O281", "bonds_angstrom": {"Si180": 1.638, "Si203": 1.678}, "bond_angles_degrees": [118.8], "iao_charge": -0.9}, {"atom": "Si169", "bonds_angstrom": {"O279": 1.608, "C157": 1.835, "C162": 1.863, "C164": 1.895}, "bond_angles_degrees": [106.7, 108.1, 109.0, 109.0, 111.2, 112.6], "iao_charge": 1.28, "iao_charge_in_the_clean_stack": 1.29}, {"atom": "O278", "bonds_angstrom": {"Si175": 1.616, "Si203": 1.751}, "bond_angles_degrees": [138.9], "iao_charge": -0.95, "iao_charge_in_the_clean_stack": -0.91}, {"atom": "Si180", "bonds_angstrom": {"O281": 1.638, "C159": 1.88, "C164": 1.896, "C165": 1.907}, "bond_angles_degrees": [101.4, 108.0, 108.5, 109.3, 110.1, 119.2], "iao_charge": 1.28, "iao_charge_in_the_clean_stack": 1.27}, {"atom": "O221", "bonds_angstrom": {"Si208": 1.586, "Si203": 1.821}, "bond_angles_degrees": [124.1], "iao_charge": -0.93, "iao_charge_in_the_clean_stack": -0.89}, {"atom": "Si208", "bonds_angstrom": {"O221": 1.586, "O260": 1.624, "O229": 1.648, "O276": 1.683}, "bond_angles_degrees": [103.3, 104.8, 105.3, 105.8, 113.5, 122.2], "iao_charge": 1.78, "iao_charge_in_the_clean_stack": 1.81}, {"atom": "O279", "bonds_angstrom": {"Si169": 1.608, "Si203": 1.676}, "bond_angles_degrees": [121.7], "iao_charge": -0.91, "iao_charge_in_the_clean_stack": -0.91}], "new_bonds_angstrom": {"Si169–O279": 1.61, "Si175–O278": 1.62, "Si180–O281": 1.64, "Si203–O281": 1.68, "Si208–O221": 1.59}, "broken_bonds_angstrom": {"Si169–O278": 3.04, "Si180–O221": 4.02, "Si208–O279": 2.84}, "largest_move_of_a_host_atom_angstrom": {"within 5 Å": 2.58, "beyond": 0.34}, "included_correction_for_periodic_images_eV": 0.52, "near_atoms_angstrom": {"O281": [0.06, -0.19, -0.06], "Si203": [-1.15, 0.73, 0.65], "Si180": [0.34, -0.04, -1.66], "O278": [-0.54, 2.18, -0.12], "O221": [-2.0, -0.61, 1.55], "O277": [-0.8, 1.42, 2.09], "O279": [-2.58, 0.82, -0.23], "C164": [-1.33, -0.57, -2.39], "C159": [0.76, 1.66, -2.36], "O260": [-1.74, -2.47, -0.19], "C165": [1.71, -1.26, -2.19], "O261": [2.36, 2.23, -0.2], "Si169": [-2.59, 0.73, -1.83], "H183": [1.23, -3.04, -0.15], "Si175": [-0.65, 2.95, -1.53], "Si177": [-1.71, -2.32, -1.79], "Si208": [-2.79, -1.79, 0.85], "C157": [-2.2, 2.4, -2.47], "O276": [-4.19, -1.53, -0.03], "O229": [-3.16, -3.03, 1.88], "C162": [-4.29, 0.19, -2.37]}}, "change of HSE06's formation energy in a cell of twice the area, eV": -0.06, "higher_forms_without_the_electronic_search": {"r²SCAN": [{"eV_higher": 0.57, "net_spin_moment_mu_B": 0, "new_bonds_angstrom": {"Si166–O281": 1.63, "Si175–O261": 1.69, "Si178–O261": 1.79, "Si194–O281": 1.61}, "broken_bonds_angstrom": {"Si166–O261": 2.53, "Si194–O261": 2.95}}, {"eV_higher": 0.77, "net_spin_moment_mu_B": 0, "new_bonds_angstrom": {"Si166–O281": 1.86, "Si172–O281": 1.77, "Si180–O281": 1.79}}, {"eV_higher": 1.78, "net_spin_moment_mu_B": 0, "new_bonds_angstrom": {"Si198–O281": 1.69, "Si214–O281": 1.7}}]}}], "to_add_to_HSE06's_formation_energies_eV": {"with O from amorphous SiO₂ that is in equilibrium with the element Si": 4.29}, "charges_tried_and_not_held": {"HSE06": {"+1": "the charge or a change of bonds went elsewhere in the stack"}, "r²SCAN": {"+1": "a hole lay in the stack's own filled states, wholly or in part"}}, "agreement_of_the_functionals": {"formation_energies_of_one_sign": "3 of 3"}, "run_times": ["r²SCAN relaxation in our DFT code, 23 runs (280 to 281 atoms): 40 to 1,167 s each on 16 vCPUs (AMD EPYC, AMD EPYC 9755, Intel Xeon, Intel Xeon 6975P-C).", "search of the defect's forms with the learned potential PET-MAD, 2 runs (281 atoms): 875 to 979 s each on 16 vCPUs (AMD EPYC).", "r²SCAN single point with a search for lower states in our DFT code, 7 runs (280 to 281 atoms): 90 to 256 s each on 16 vCPUs (AMD EPYC, AMD EPYC 9755, Intel Xeon 6975P-C).", "r²SCAN rough single points on the proposed forms in our DFT code, 6 runs (281 atoms): 53 to 139 s each on 16 vCPUs (AMD EPYC, Intel Xeon).", "relaxations with a learned potential, and not DFT, 6 runs (281 atoms): 8 to 16 s each on one shared H100.", "HSE06 relaxation in our DFT code, 5 runs (280 to 281 atoms): 263 to 3,655 s each on 16 vCPUs (AMD EPYC, Intel Xeon).", "HSE06 single point with a search for lower states in our DFT code (280 atoms): 31 s on one H200.", "HSE06 single point with a search for lower states in our DFT code, 3 runs (281 atoms): 537 to 1,066 s each on 32 vCPUs (AMD EPYC, Intel Xeon).", "HISS single point with a search for lower states in our DFT code, 3 runs (281 atoms): 49 to 78 s each on one H100.", "HISS single point with a search for lower states in our DFT code (280 atoms): 70 s on one H200.", "TASK single point with a search for lower states in our DFT code, 4 runs (280 to 281 atoms): 89 to 468 s each on 16 vCPUs (AMD EPYC, Intel Xeon).", "HSE06 single point with a search for lower states in our DFT code, 2 runs (281 atoms): 47 to 71 s each on one H100.", "HSE06 relaxation in our DFT code (560 atoms): 70 s on one H200.", "HSE06 relaxation in our DFT code, 3 runs (561 atoms): 34 to 97 s each on one H100."]}